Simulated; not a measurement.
{"formula": "La3CoGe", "space_group": "P2_1/m", "property": "magnetic ground state among collinear orders", "method": {"name": "r²SCAN", "program": "dft", "known_error": "On metals of V to Ni other than oxides and halides in our tests, it told rightly whether a magnet has a net moment or is an antiferromagnet in 82 of 96, made strong magnets' net moments 14% too large on average, and gave moments to 13 of 22 that have no magnetic order. Its competing phases and elements may have used any of our builds. Put on one zero, their energies agreed within 0.13 meV per atom in nine of ten, but about one magnetic run in fifty ended in another state."}, "notes": ["r²SCAN puts the magnetic metals Cr, Fe and Co too low in energy beside many of their compounds, so one that has been made can seem unstable, most of all where that element is among its competing phases."], "values": {"magnetic_order": "none", "kind_of_order_is_decided_in_this_method": true, "net_moment_μB_per_formula_unit": 0.0}, "structure": {"cell": {"a": 5.64, "b": 7.011, "c": 7.15, "beta": 107.31}, "sites": [["La", "2e", 0.1168, 0.25, 0.1251], ["La", "4f", 0.3246, 0.0203, 0.7052], ["Co", "2e", 0.6811, 0.25, -0.0003], ["Ge", "2e", 0.8179, 0.25, 0.6896]], "relaxed_in": "r²SCAN", "starting_structure": "a calculated one from the Alexandria database"}, "ground_state": {"method": "r²SCAN", "program": "dft", "energy_above_hull_meV_per_atom": 105}, "notes_on_the_results": {"notes": ["No lower state came from starting with parallel or opposed spins."]}}